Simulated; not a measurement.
{"formula": "Zr2ZnGa3", "space_group": "R-3m", "property": "optical response and colour of a metal", "method": {"name": "r²SCAN", "program": "dft", "known_error": "In our tests on 21 metals, its reflectance near 633 nm missed the measured one by 4 percentage points in the median, but by 19 to 28 in copper, TiN and AuAl₂, and in an earlier test by 38 in VN."}, "notes": ["The spectrum is that of independent particles, without local fields or spin–orbit coupling. The free electrons' damping isn't calculated, but taken as 0.1 eV. The transitions between bands are smeared by 0.1 eV, and their lifetimes, which would smooth peaks and dips, are left out.", "A reflectance is a flat surface's at normal incidence, and the colour is that of its mirror reflection in daylight. They and ε are means over polarisations. The film is free-standing and has that mean ε, and the sunlight is AM1.5G. The sphere is far smaller than the wavelength, and a value for a range is a mean over photon energy.", "These are the figures of the magnetic order that is given, and can change much with that order. The plasma energy and colour can be far off if the moments are false.", "The lowest plasmon is taken as the first energy at which ε₁ rises through zero with an ε₂ under 2, or under 5 if that zero is sharp. The strongest peak of energy loss can lie far higher. Over 8 eV ε₁ often grazes zero, so the plasmon can be many eV wide, and another zero could have counted. Its energy hasn't been tested against measurement."], "caution": "The crystal's structure or ground state is in some doubt; see the notes after the results.", "values": {"unscreened_plasma_energy_of_free_electrons_eV": 3.14, "least_unscreened_plasma_energy_over_polarisations_eV": 3.05, "polarisation_of_plasmon_and_onset": "none, as they are those of the mean ε", "lowest_plasmon_eV": 15.79, "interband_onset_eV": null, "reflectance_percent": {"450 nm": 51, "550 nm": 54, "633 nm": 54, "650 nm": 53}, "permittivity_at_633_nm": {"ε1": 11, "ε2": 26}, "interband_ε2": {"0.5 eV": 37, "0.75 eV": 39, "1 eV": 28, "1.25 eV": 27, "1.5 eV": 23, "2 eV": 27, "3 eV": 21, "5 eV": 13}, "colour_CIELAB": {"L*": 78, "a*": 0, "b*": 2, "C*": 2}, "sunlight_absorbed_by_an_opaque_piece_percent": 46, "daylight_through_a_10_nm_film_percent": 18, "width_of_hyperbolic_range_eV": 0.0, "absorption_of_a_small_sphere_in_water_um2_per_um3": {"400 to 700 nm": 9.9, "700 to 1350 nm": 4.1}, "mean_interband_ε2_from_800_to_2500_nm": 31}, "structure": {"cell": {"a": 5.258, "c": 12.646}, "sites": [["Zr", "6c", 0, 0, 0.3752], ["Zn", "3a", 0, 0, 0], ["Ga", "9d", 0.5, 0, 0.5]], "relaxed_in": "r²SCAN", "starting_structure": "a guess, made by putting other elements into another crystal's structure, and relaxing or resizing it with learned potentials"}, "ground_state": {"method": "r²SCAN", "program": "dft", "energy_above_hull_meV_per_atom": 53, "magnetic_order": "ferromagnetic", "kind_of_order_is_decided_in_this_method": false}, "notes_on_the_results": {"notes": ["The free electrons' plasma energy is 3.14 eV (3.2 across c and 3.0 along c). The mean ε₁ first rises through zero at 0.41 eV, but with an ε₂ of 46 that is too damped to count as a plasmon. The lowest zero that is sharp, or has little loss, is the plasmon at 15.79 eV.", "Up to 8 eV, the mean ε₂ of the transitions between bands has a local peak of 42 at 0.6 eV. It is already over 1 at 0.3 eV, the lowest energy that is looked at, so no onset is given. A clear window, in which it stays under 1 just above the plasmon, is looked for only where the plasmon lies under 5 eV.", "At 633 nm, depending on the polarisation, it reflects 55% across c and 51% along c, a contrast of 3 points by the unrounded values.", "The absorption of a small sphere of it in water has no strong, clear peak between 0.5 and 5 eV, but rises to 40 μm² per μm³ by 5 eV. The sphere's plasmon needs ε₁ near −3.5 and a small ε₂.", "From 3.76 eV to 4.02 eV, ε₁ is negative for one polarisation and positive for another, and that is the widest of several such stretches. But to count as hyperbolic it has to be larger in size than ε₂ in both, and no such range is 0.05 eV wide. Within that stretch it comes nearest at 3.91 eV, where ε is 0.70 + 19i across c and −0.64 + 19i along c.", "The remaining notes are on the crystal's structure and ground state.", "The magnetic order is undecided, since the lowest states are too close to rank with confidence. DFT often gives a metal weak moments that the real one lacks, so this one's may not be real."]}, "run_times": {"this_property": ["r²SCAN single point with independent-particle optics (6 atoms, 1,024 k-points, 79 bands, k·p interpolation between the k-points, spin-polarised): 1.8 min on 4 vCPUs (AMD EPYC)."]}}